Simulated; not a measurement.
{"formula": "NiSe", "space_group": "P6_3/mmc", "property": "Raman spectrum", "method": {"name": "harmonic modes at Γ, from force constants by displacements in r²SCAN", "program": "The DFT code, with our own scripts for the modes and their symmetries", "known_error": "In our tests on 11 magnets with a gap, ten of them with a U, half of 62 measured Raman lines were met within 1.2%, and nine in ten within 3.8%."}, "notes": ["Scattering by magnons is left out.", "The remaining notes are on the crystal's structure and ground state.", "r²SCAN's large moments can open a gap in a chalcogenide or pnictide of Fe, Co or Ni that is really a metal, as FeSe is, though a real gap may also be over twice as wide.", "r²SCAN can choose the wrong magnetic order, or give one to a crystal that really has none."], "values": {"lines_allowed_by_symmetry": 1, "strongest_line_cm-1": 165, "strongest_line_percent_of_area": null, "strongest_line_efficiency_1e-9_per_cm_per_sr": null, "total_efficiency_1e-9_per_cm_per_sr": null, "lines": [{"frequency_cm-1": 165, "symmetry": "E2g", "kinetic_energy_and_motion": "Se 100%"}], "optical_modes_by_where_symmetry_allows_them": {"Raman": "E2g", "infrared": "A2u + E1u", "neither Raman nor infrared": "B1g + B2u + E2u"}}, "structure": {"cell": {"a": 3.681, "c": 5.502}, "sites": [["Ni", "2a", 0, 0, 0], ["Se", "2c", "1/3", "2/3", 0.25]], "relaxed_in": "r²SCAN", "starting_structure": "a measured one from the Crystallography Open Database"}, "ground_state": {"method": "r²SCAN", "program": "dft", "energy_above_hull_meV_per_atom": 0, "magnetic_order": "antiferromagnetic"}, "notes_on_the_results": {"notes": ["The lines' areas aren't calculated. The DFT code gives a magnet's only in a GGA, and in PBEsol without a U this one has no gap, or almost none.", "A separate calculation of its harmonic spectrum, by frozen waves, found no imaginary mode at its own wavevectors."]}, "run_times": {"this_property": ["r²SCAN finite-difference Γ-point phonons with their ground state (4 atoms, 700 k-points, spin-polarised): 42 s on 16 vCPUs (AMD EPYC).", "PBEsol single point (4 atoms, 144 k-points, spin-polarised): 9 s on 4 vCPUs (AMD EPYC).", "Together these used 12 vCPU-minutes."]}}